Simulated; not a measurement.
{"formula": "Rb3HgGe2Br9", "space_group": "P-3m1", "property": "relaxed structure and formation energy", "method": {"name": "r²SCAN+rVV10", "program": "dft"}, "notes": ["A learned potential took the relaxation's first steps, and DFT finished it. No distortion of lower symmetry was looked for, except any that an order of spins or orbitals brings, so the crystal may be unstable against one.", "The values with spin–orbit coupling rest on a further run, with no atom moved. All the others leave it out.", "The hull is built from a list of measured and predicted phases of these elements, in the same method. Most of those were relaxed by a learned potential and then loosely by DFT, which in a few left the potential's cell as it was.", "A label such as Rb1 counts that element's sites, in the structure's order.", "Our list of phases has no other structure of this formula, so none was compared."], "caution": "Some of these results are doubtful; see the notes after them.", "structure": {"cell": {"a": 7.743, "c": 9.484}, "sites": [["Rb", "1a", 0, 0, 0], ["Rb", "2d", "1/3", "2/3", 0.3354], ["Hg", "1b", 0, 0, 0.5], ["Ge", "2d", "1/3", "2/3", 0.835], ["Br", "3e", 0.5, 0, 0], ["Br", "6i", 0.1687, 0.8313, 0.6696]], "relaxed_in": "r²SCAN+rVV10", "before_relaxation": {"source": "a calculated one from the Alexandria database", "space_group": "P-3m1", "cell": {"a": 7.902, "c": 9.683}, "sites": [["Rb", "1a", 0, 0, 0], ["Rb", "2d", "1/3", "2/3", 0.3338], ["Hg", "1b", 0, 0, 0.5], ["Ge", "2d", "1/3", "2/3", 0.8351], ["Br", "3e", 0.5, 0, 0], ["Br", "6i", 0.1691, 0.8309, 0.6704]]}}, "values": {"formation_energy_eV_per_atom": -1.144, "energy_above_hull_meV_per_atom": 35, "cohesive_energy_eV_per_atom": 2.79, "band_gap_eV": 0.65, "gap_is_direct": false, "least_direct_gap_eV": 0.96, "density_g_per_cm3": 4.46, "volume_Å3_per_atom": 32.82, "magnetic_order": "none", "formation_energy_with_spin_orbit_eV_per_atom": -1.14, "band_gap_with_spin_orbit_eV": 0.64, "least_direct_gap_with_spin_orbit_eV": 0.96, "dimensions_of_bonding": 3, "is_polar": false, "nearest_neighbours_Å": {"Ge–Br": 2.71, "Hg–Br": 2.78, "Rb–Br": 3.86}, "neighbours": {"Rb1": "12 Br at 3.87 Å [RbBr₁₂ cuboctahedron]", "Rb2": "12 Br (3 at 3.86, 6 at 3.87 and 3 at 3.89 Å) [RbBr₁₂ cuboctahedron]", "Hg": "6 Br at 2.78 Å [HgBr₆ octahedron]", "Ge": "6 Br (3 at 2.71 and 3 at 2.73 Å) [GeBr₆ octahedron]", "Br1": "2 Ge at 2.73 Å (180° apart) and 4 Rb (2 at 3.87 and 2 at 3.89 Å)", "Br2": "1 Ge at 2.71 Å, 1 Hg at 2.78 Å (Ge–Br–Hg 180°) and 4 Rb (1 at 3.86 and 3 at 3.87 Å)"}, "lowest_mixture_of_other_formulas": [{"formula": "RbGeBr3", "space_group": "P2_12_12_1", "share_of_atoms": 0.667, "formation_energy_eV_per_atom": -1.19, "structure_is_by_analogy": true}, {"formula": "RbHgBr3", "space_group": "Pnma", "share_of_atoms": 0.333, "formation_energy_eV_per_atom": -1.157, "structure_is_by_analogy": true}], "energy_above_that_mixture_meV_per_atom": 35}, "notes_on_the_results": {"notes": ["With a gap as narrow as this crystal's, r²SCAN+rVV10 can put the wrong valley lowest, as it does in Ge.", "Through its 6 Br, Hg shares corners with 6 Ge. Through its 6 Br, Ge shares corners with 3 Hg and 3 Ge (Ge–Br–Ge 180°). That count leaves out Rb.", "The formation energy is relative to bcc Rb, solid Hg, diamond Ge and solid Br₂.", "The RbGeBr₃ in the mixture lies 4 meV per atom below a measured form, which is in space group Pna2_1 (COD 1541040).", "No moments survive from a start with parallel spins.", "The band gap is indirect, from a point near k = (0.15, 0.15, 0) to Γ. At their nearest, the two edges' k-points lie 0.25 Å⁻¹ apart. The least direct gap lies at Γ. Here k is in the reciprocal axes of the conventional cell.", "At its size, the gap in r²SCAN+rVV10 is typically 20 to 40% too narrow, by our tests, and can be under half the real one."], "on_the_method": {"known_error": "On compounds with a large volume per atom in our tests, it missed measured formation enthalpies by 0.06 eV per atom and volumes by 1.7% on average. Its competing phases and elements may have used any of our builds. Put on one zero, their energies agreed within 0.13 meV per atom in nine of ten, but about one magnetic run in fifty ended in another state."}}, "run_times": {"relaxation_and_ground_state": ["The learned potential PET-MAD, first guess at the structure, which DFT may not use (15 atoms): 12 s on 4 vCPUs (Intel Xeon).", "r²SCAN+rVV10 single point, 2 runs (15 atoms): 13 s (36 k-points) and 30 s (18 k-points, spin-polarised) on 4 vCPUs (Intel Xeon).", "r²SCAN+rVV10 single point (15 atoms, 144 k-points): 6 s on 16 vCPUs (AMD EPYC).", "r²SCAN+rVV10 relaxation, 2 runs (15 atoms): 10 s (36 k-points, 5 steps) and 12 s (100 k-points, 3 steps) on 16 vCPUs (Intel Xeon).", "r²SCAN+rVV10 single point with band energies, 2 runs (15 atoms, 4×4×4 k-mesh): 11 s (bands at 39 k-points) and 15 s (bands at 31 k-points) on 16 vCPUs (Intel Xeon).", "r²SCAN+rVV10+SOC single point with band energies (15 atoms, 36 k-points, bands at 11 k-points): 10 s on 16 vCPUs (Intel Xeon).", "Together these used 21 vCPU-minutes."]}}